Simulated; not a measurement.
{"material": "amorphous Al₇₀Ta₃₀ oxide", "family": "amorphous high-κ oxides", "design": {"base": "Al", "second": "Ta", "second_percent": 30, "third": null, "third_percent": 0, "fourth": null, "fourth_percent": 0, "nitrogen": 0}, "nominal_atomic_percent": {"Al": 25.0, "O": 64.29, "Ta": 10.71}, "method": "One cell of this glass, which learned potentials quenched from the melt and DFT then relaxed. One cell's values scatter about the glass's. Springs kept the hot anions from pairing. So fast a quench leaves more disorder than a real glass has, and the composition may really crystallise or unmix. VASP then calculated the cells in r²SCAN+rVV10 at one k-point, without spin. A cell counts as relaxed if no force is over 0.15 eV/Å. A learned potential proposes how the ions follow a strain or a field, and directions in which it slides are pinned. That can leave one cell's modulus a fifth too high. The moduli are Voigt's averages, an upper bound. Neighbours are counted within 1.32 times the cation's usual distance to its three nearest anions, and their means are over the cations. The mean bond length averages each kind of bond's median. The formation energy is from the elements' crystals and molecules, whose runs had their own cutoff and k-meshes, with no correction. The electrons' responses are plain r²SCAN's. The spectrum is of independent electrons on a finer mesh, with the empty bands raised by HSE06's shift. Tauc's line is fitted where α is 30,000 to 200,000 per cm, and no gap is given where it ends well below the cells' lowest transitions. The index is at 633 nm, from ε∞ in a finite field, with that spectrum's dispersion.", "check_against_measurements": {"summary": "Against measurements on dense films and bulk glasses of oxides and oxynitrides, this method's mean error, and its root-mean-square error in a change, were: density 1% low and 5% (45 cases); Young's modulus 18% low and 21% (29 cases); index 1% high and 3% (34 cases); dielectric constant κ 3% low and 37% (76 cases); Tauc gap 13% low and 23% (31 cases, and 1 with no value). Over amorphous materials of all sorts, they were 1% high and 2% for 50 bond lengths, and 1% high and 13% for 53 coordination numbers. No formation energy or thermal conductivity was compared.", "properties": {"density": {"bar": "met", "least_change_taken_as_resolved": "12%"}, "Young's modulus": {"bar": "missed, with an error in a change of 21% (23% among films), against a bar of 11% and 64% for predicting no change", "least_change_taken_as_resolved": "26%"}, "refractive index": {"bar": "missed, with an error in a change of 4.1% among films, against a bar of 3.5% and 19% for predicting no change", "least_change_taken_as_resolved": "7%"}, "dielectric constant κ": {"bar": "missed, with an error in a change of 37% (45% among films), against a bar of 15% and 90% for predicting no change", "least_change_taken_as_resolved": "57%"}, "Tauc gap": {"bar": "missed, with an error in a change of 23%, against a bar of 9% and 39% for predicting no change", "least_change_taken_as_resolved": "26%"}, "mean bond length": {"bar": "missed, with an error in a change of 2.7% among films, against a bar of 2% and 22% for predicting no change", "least_change_taken_as_resolved": "4%"}, "mean coordination number": {"bar": "missed, with an error in a change of 13% (15% among films), against a bar of 10% and 69% for predicting no change", "least_change_taken_as_resolved": "17%"}}}, "atoms_in_the_cell": {"Al": 25, "O": 65, "Ta": 11}, "density_g_per_cm3": 5.094, "youngs_modulus_gpa": 131.722, "mean_coordination": 4.861, "mean_bond_length_angstrom": 1.859, "formation_energy_ev_per_atom": -3.141, "static_dielectric_constant": 10.231, "refractive_index": 1.829, "tauc_gap_ev": 5.247, "bulk_modulus_gpa": 99.628, "shear_modulus_gpa": 51.468, "electronic_dielectric_constant": 3.258, "hse06_gap_between_levels_at_gamma_ev": 4.667, "failures": [], "structure_from_the_learned_potential": {"cubic_cell_side_angstrom": 10.671, "positions_angstrom": {"Al": [[3.37, 7.894, 1.975], [9.602, 8.828, 5.475], [1.988, 4.563, 6.972], [0.678, 6.874, 6.79], [6.606, 8.582, 8.918], [4.966, 3.864, 2.904], [2.553, 6.839, 9.341], [7.41, 9.968, 3.224], [10.401, 5.464, 9.359], [0.61, 6.124, 1.293], [5.269, 0.907, 8.864], [4.864, 1.137, 3.989], [1.726, 1.635, 4.918], [8.422, 4.412, 1.131], [9.735, 5.923, 4.448], [1.348, 2.996, 1.775], [6.46, 1.781, 1.109], [3.771, 9.431, 9.861], [1.267, 2.835, 9.293], [4.266, 4.107, 8.699], [2.797, 0.307, 2.078], [10.607, 0.689, 6.927], [9.811, 8.638, 8.549], [3.89, 2.773, 0.429], [4.095, 2.906, 6.405]], "O": [[2.965, 3.192, 9.66], [9.868, 5.253, 0.547], [10.618, 1.395, 5.208], [4.641, 4.21, 1.165], [0.481, 9.362, 9.425], [0.201, 9.077, 4.274], [8.279, 8.938, 9.478], [6.251, 7.19, 9.86], [4.196, 9.269, 5.83], [3.064, 0.938, 3.897], [6.137, 4.904, 3.621], [3.493, 4.039, 3.84], [0.671, 2.372, 0.236], [6.596, 8.171, 7.24], [1.504, 8.369, 6.475], [9.548, 0.18, 0.196], [3.713, 0.056, 8.359], [8.421, 6.507, 3.509], [9.866, 9.637, 7.044], [7.97, 1.809, 4.663], [4.758, 2.447, 7.991], [10.138, 6.937, 8.268], [5.247, 2.166, 5.351], [2.314, 2.863, 6.095], [3.801, 4.536, 7.061], [3.044, 8.403, 8.579], [0.99, 0.038, 1.891], [8.884, 4.449, 9.083], [5.124, 1.635, 10.6], [3.837, 5.627, 9.591], [7.055, 5.597, 1.198], [3.624, 7.771, 0.143], [7.149, 0.25, 1.531], [0.855, 2.757, 3.464], [9.694, 8.191, 1.108], [9.116, 10.066, 2.629], [9.036, 3.411, 2.484], [0.266, 5.982, 3.165], [2.598, 10.543, 0.066], [9.886, 7.101, 5.724], [1.702, 0.337, 6.377], [2.995, 6.84, 3.485], [1.311, 5.432, 5.526], [7.027, 1.543, 8.761], [3.692, 9.547, 2.319], [9.513, 4.294, 5.099], [5.957, 7.607, 4.489], [1.773, 4.724, 1.787], [5.929, 10.423, 4.063], [2.852, 2.059, 1.614], [4.957, 6.863, 1.928], [5.571, 9.819, 9.624], [7.535, 3.016, 0.362], [9.011, 1.479, 7.131], [1.953, 6.171, 7.78], [7.999, 9.314, 4.886], [1.448, 7.813, 1.773], [6.336, 0.097, 6.775], [0.69, 1.251, 8.639], [5.883, 4.486, 9.453], [5.504, 2.166, 2.62], [0.712, 4.126, 8.305], [1.135, 6.285, 10.251], [7.148, 3.522, 7.066], [7.169, 8.513, 2.069]], "Ta": [[9.558, 2.755, 4.144], [5.253, 6.052, 0.195], [6.108, 9.074, 5.689], [7.308, 1.714, 6.495], [7.37, 3.436, 8.983], [0.701, 0.271, 10.358], [8.31, 9.465, 0.763], [0.16, 9.1, 2.457], [2.108, 5.312, 3.738], [6.651, 6.59, 3.03], [2.804, 9.578, 7.004]]}}, "structure_relaxed_by_dft": {"cubic_cell_side_angstrom": 10.649, "positions_angstrom": {"Al": [[3.375, 7.883, 1.988], [9.576, 8.812, 5.474], [1.985, 4.556, 6.955], [0.675, 6.857, 6.78], [6.608, 8.554, 8.892], [4.96, 3.851, 2.89], [2.553, 6.827, 9.315], [7.398, 9.96, 3.221], [10.387, 5.46, 9.35], [0.611, 6.133, 1.287], [5.279, 0.892, 8.817], [4.84, 1.121, 3.965], [1.71, 1.632, 4.899], [8.409, 4.405, 1.114], [9.728, 5.9, 4.452], [1.346, 3.007, 1.773], [6.449, 1.764, 1.097], [3.769, 9.42, 9.846], [1.268, 2.83, 9.267], [4.276, 4.098, 8.664], [2.791, 0.304, 2.05], [10.565, 0.701, 6.915], [9.803, 8.627, 8.534], [3.887, 2.759, 0.418], [4.083, 2.902, 6.374]], "O": [[2.97, 3.182, 9.625], [9.849, 5.261, 0.547], [10.582, 1.371, 5.173], [4.63, 4.2, 1.156], [0.494, 9.347, 9.407], [0.205, 9.069, 4.285], [8.276, 8.911, 9.457], [6.263, 7.175, 9.852], [4.179, 9.277, 5.818], [3.046, 0.935, 3.883], [6.137, 4.869, 3.629], [3.488, 4.026, 3.823], [0.664, 2.389, 0.235], [6.608, 8.149, 7.218], [1.491, 8.356, 6.469], [9.522, 0.168, 0.211], [3.702, 0.064, 8.355], [8.414, 6.503, 3.528], [9.835, 9.63, 7.038], [7.932, 1.786, 4.633], [4.771, 2.438, 7.951], [10.123, 6.925, 8.259], [5.231, 2.154, 5.323], [2.299, 2.864, 6.075], [3.799, 4.528, 7.03], [3.032, 8.393, 8.571], [0.982, 0.049, 1.896], [8.88, 4.436, 9.078], [5.117, 1.621, 10.565], [3.834, 5.616, 9.552], [7.042, 5.587, 1.201], [3.642, 7.74, 0.144], [7.141, 0.238, 1.535], [0.865, 2.764, 3.463], [9.672, 8.149, 1.126], [9.1, 10.021, 2.619], [9.034, 3.416, 2.464], [0.268, 5.994, 3.157], [2.599, 10.521, 0.085], [9.862, 7.089, 5.723], [1.686, 0.358, 6.374], [2.99, 6.84, 3.5], [1.275, 5.423, 5.521], [7.037, 1.531, 8.752], [3.711, 9.54, 2.313], [9.482, 4.268, 5.095], [5.928, 7.58, 4.486], [1.774, 4.731, 1.785], [5.916, 10.401, 4.061], [2.84, 2.06, 1.602], [4.939, 6.837, 1.942], [5.574, 9.789, 9.599], [7.515, 3.006, 0.37], [8.98, 1.502, 7.096], [1.959, 6.164, 7.759], [7.98, 9.308, 4.884], [1.467, 7.804, 1.761], [6.287, 0.107, 6.802], [0.664, 1.256, 8.623], [5.874, 4.467, 9.443], [5.485, 2.15, 2.598], [0.714, 4.122, 8.284], [1.146, 6.278, 10.229], [7.111, 3.533, 7.045], [7.139, 8.48, 2.088]], "Ta": [[9.529, 2.735, 4.124], [5.227, 6.048, 0.193], [6.091, 9.053, 5.673], [7.259, 1.725, 6.466], [7.367, 3.419, 8.964], [0.69, 0.28, 10.353], [8.275, 9.411, 0.76], [0.168, 9.076, 2.468], [2.102, 5.306, 3.738], [6.646, 6.562, 3.033], [2.786, 9.572, 6.998]]}}, "run_times": ["melt and quench on the learned potential PET-MAD-S 1.6, 4 runs (100 to 101 atoms): 6,204 to 6,573 s each on 4 vCPUs (AMD EPYC).", "r²SCAN+rVV10 relaxation in VASP, 6 runs (100 to 101 atoms): 258 to 634 s each on 16 vCPUs (AMD EPYC, Intel Xeon).", "r²SCAN response to a field in VASP, 4 runs (100 to 101 atoms): 658 to 1,404 s each on 16 vCPUs (AMD EPYC, Intel Xeon).", "r²SCAN+rVV10 force constants in VASP, 4 runs (100 to 101 atoms): 365 to 832 s each on 16 vCPUs (AMD EPYC, Intel Xeon).", "r²SCAN+rVV10 elastic constants in VASP, 6 runs (100 to 101 atoms): 589 to 1,358 s each on 16 vCPUs (AMD EPYC).", "HSE06 levels in VASP, 4 runs (100 to 101 atoms): 77 to 255 s each on 16 vCPUs (AMD EPYC, Intel Xeon).", "r²SCAN optical spectrum in VASP, 4 runs (100 to 101 atoms): 444 to 946 s each on 16 vCPUs (AMD EPYC, Intel Xeon).", "melt and quench on the learned potential PET-MAD-S 1.6 (with VASP's single points, to correct its pressure), 2 runs (101 atoms): 3,114 to 3,318 s each on 4 vCPUs (Intel Xeon)."]}